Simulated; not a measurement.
{"formula": "MgZrPt2Bi2", "space_group": "I-42d", "property": "electric field gradients and quadrupole couplings", "method": {"name": "r²SCAN", "program": "dft", "known_error": "These runs use's own PAW data, which differ from the ground state's."}, "notes": ["Spin–orbit coupling is left out, which can move the gradients at and beside Pt and Bi. In our tests it moved some heavy elements' by next to nothing, and Bi's in Bi₂Se₃ by over half."], "caution": "Some of these results are doubtful; see the notes after them.", "structure": {"cell": {"a": 6.49, "c": 13.005}, "sites": [["Mg", "4a", 0, 0, 0], ["Zr", "4b", 0, 0, 0.5], ["Pt", "8d", 0.2659, 0.25, 0.125], ["Bi", "8c", 0, 0, 0.2433]], "relaxed_in": "r²SCAN", "starting_structure": "a calculated one from the Open Quantum Materials Database"}, "values": {"sites": {"Mg": {"Vzz_1e21_V_per_m2": 0.1, "asymmetry": 0.0, "isotope": "25Mg", "quadrupole_coupling_size_MHz": 0.461, "highest_NQR_line_MHz": 0.138}, "Zr": {"Vzz_1e21_V_per_m2": -0.62, "asymmetry": 0.0, "isotope": "91Zr", "quadrupole_coupling_size_MHz": 2.62, "highest_NQR_line_MHz": 0.786}, "Pt": {"Vzz_1e21_V_per_m2": null}, "Bi": {"Vzz_1e21_V_per_m2": -18.1, "asymmetry": 0.69, "Vzz_axis": "at right angles to c", "isotope": "209Bi", "quadrupole_coupling_size_MHz": 184, "highest_NQR_line_MHz": 29.5}}}, "ground_state": {"method": "r²SCAN", "program": "dft", "energy_above_hull_meV_per_atom": 0, "magnetic_order": "none"}, "notes_on_the_results": {"notes": ["The gradients are for atoms at rest. Vzz is the tensor's principal value of largest size. A coupling is the size of eQVzz/h, for the isotope's tabulated quadrupole moment Q (Stone, IAEA, INDC(NDS)-0833, 2021, and for Bi arXiv:2503.19488).", "In 10²¹ V/m², Vzz comes out as +4.94 (asymmetry 0.43) at Pt. That isn't given as a value, since it's what is left of large parts that cancel, on which our codes have disagreed.", "By Löwdin's projections in the DFT code, Bi's p orbital along the axis of Vzz holds 1.28 electrons, and the two across it 1.26 each on average. These counts move charge from anions to cations, so they compare only between sites with like neighbours, and to about 0.03 electron. In our tests an imbalance of under 0.2 electron followed the gradient poorly.", "At Mg and Zr, a coarser mesh of k-points may change the gradient by up to a quarter, or by 0.04 × 10²¹ V/m² where it is small.", "The remaining notes are on the crystal's structure and ground state.", "The ground state's bands, in r²SCAN, touch or overlap only slightly, and that functional can close a real gap."]}, "run_times": {"this_property": ["r²SCAN single point with electric field gradients (12 atoms, 800 k-points): 6.5 min on 4 vCPUs (Intel Xeon).", "r²SCAN single point with electric field gradients on a coarser k-mesh as a check (12 atoms, 392 k-points): 51 s on 4 vCPUs (Intel Xeon).", "r²SCAN single point (12 atoms, 147 k-points): 20 s on 4 vCPUs (AMD EPYC).", "Together these used 31 vCPU-minutes."]}}